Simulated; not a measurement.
{"formula": "HgZn2S3", "space_group": "Fdd2", "property": "point defect", "of": {"defect": "interstitial Zn"}, "method": {"name": "r²SCAN supercell at one k-point, searched from several starting structures in PBEsol, corrected for its size, and set against HSE06's band edges", "program": "VASP 6.6.1, with our DFT code for the band edges and the permittivity, and pydefect 0.10.1 for the correction"}, "notes": ["Charges from +2 to 0 were calculated, in a supercell of 72 atoms whose images lie 11.1 Å apart. There, at one mean-value k-point, away from Γ, VASP relaxed eight defect structures with PBEsol, and then, with r²SCAN, the best at each charge that the defect held. A relaxation stops, often at its first step in the second functional, once it is predicted to gain under 4 meV more in the first or 8 meV in the second, and that gain is counted. One that runs out of steps may have up to 50 meV left. The size correction (after Kumagai and Oba) uses a static permittivity of 11.5 to 12.2 by axis.", "Only its likeliest places were calculated, so a lower one may have been missed. Only the nearest neighbours are listed, so longer bonds may be left out.", "The remaining notes are on the crystal's structure and ground state.", "The gap in r²SCAN is typically 20 to 30% too narrow, by our tests."], "caution": "Some of these results are doubtful; see the notes after them.", "values": {"host_band_gap_eV": 2.11, "stable_charges": null, "transition_levels": [{"charges": "+2/+1", "above_valence_band_eV": null, "below_conduction_band_eV": null}, {"charges": "+1/0", "above_valence_band_eV": null, "below_conduction_band_eV": null}], "formation_energy_with_fermi_level_at_valence_band_top_eV": {"+2": -0.28, "+1": null, "0": 3.72}, "formation_energy_with_fermi_level_in_mid_gap_eV": null, "growth_for_these_energies": {"favours_the_defect": "most", "chemical_potentials_from_elements_at_0_K_eV": {"Zn": -1.48}, "in_equilibrium_with": ["the phases into which the crystal would decompose, in its place", "elemental Hg", "solid HgS from the Materials Project", "solid ZnS from the Materials Project"]}, "opposite_growth": {"chemical_potentials_from_elements_at_0_K_eV": {"Zn": -1.96}, "in_equilibrium_with": ["the phases into which the crystal would decompose, in its place", "elemental S", "solid ZnS from the Materials Project"], "adds_to_formation_energy_eV": 0.48}, "unpaired_electrons": {"+2": 0, "+1": 1, "0": 0}}, "structure": {"cell": {"a": 7.88, "b": 23.652, "c": 11.056}, "sites": [["Hg", "16b", 0.0033, 0.1707, 0], ["Zn", "8a", 0, 0, 0.4993], ["Zn", "8a", 0, 0, 0.9994], ["Zn", "16b", 0.0003, 0.165, 0.4996], ["S", "16b", 0.0012, 0.2584, 0.1338], ["S", "16b", 0.0161, 0.4207, 0.6224], ["S", "16b", 0.0174, 0.0824, 0.617]], "relaxed_in": "r²SCAN", "starting_structure": "a calculated one from the Alexandria database"}, "ground_state": {"method": "r²SCAN", "program": "our DFT code", "energy_above_hull_meV_per_atom": 21, "magnetic_order": "none"}, "notes_on_the_results": {"notes": ["Aligned by the mean electrostatic potential, HSE06's valence-band top lies 0.41 eV below r²SCAN's, and its conduction-band bottom 0.23 eV above r²SCAN's, whose gap is 1.46 eV with the supercell's settings. These values leave out spin–orbit coupling, which hardly changes the ground state's gap. Unless it is said below, a deep level stays put while those edges move, so its depth changes by that edge's shift.", "At a charge of +2, it has 4 S at 2.33 to 2.39 Å. At a charge of 0, it has 3 S at 2.40 to 2.47 Å, 1 Hg at 2.42 Å and 2 Zn at 2.74 to 2.77 Å, and one S atom has moved 0.9 Å off its site. At a charge of +1 the defect has the localised electron. 29% of its orbital is on one Hg, with 48% in all on four S and 7% on one Zn nearby. The Hg's 4 bonds to S, of 2.45 to 2.76 Å, lengthen by between 0.11 and 0.26 Å.", "These energies put the crystal 21 meV per atom above its competing phases of other formulas, which is within the functional's error, so it is taken as level with them, which narrows the chemical potentials' range or fixes them. From its element at 0 K, whatever else that would form, it costs 1.48 eV less.", "The following capture's numbers are only for information, and aren't settled, since the energy of one of its two charges isn't. At a charge of +1 the defect can capture a hole from the valence-band top, which frees 1.94 eV. The atoms then move, by 5.5 amu^½ Å in mass-weighted distance, and give 0.84 eV to phonons, so the emission peaks at 1.10 eV. Of that relaxation, 0.14 eV is the correction for the cell's size, mostly for the ions' polarisation beyond it. The motion and its forces are only those within the cell. By the forces that set off that motion, the phonons' mean energy is 24 meV, and so the Huang–Rhys factor is 35. That makes the band 0.33 eV wide at half its height in the cold, and 0.51 eV at 300 K. The two states' parabolas cross 0.36 eV up, which is the classical barrier to capture without light. Any error in HSE06's gap passes into these energies.", "No run was made at a negative charge, since the search stops where PBEsol shows no level of the defect's own for more electrons, so such a state isn't ruled out.", "At a charge of +1 the electron is loosely trapped. In our tests such ones came out up to 1.1 eV deeper than in HSE06, so that charge's energy and levels aren't settled. That charge may be the lowest in mid-gap, so the energy there isn't settled.", "These numbers aren't settled, and are only for information. The charges that came out stable are +2, +1 and 0. With the Fermi level at the valence-band top, the formation energy came out at 1.66 eV at a charge of +1. A localised carrier's energy is from an orbital of the distorted cell without it, and moves with its band edge from r²SCAN to HSE06. Counted from the valence-band top, the runs put the level (+2/+1) at 1.94 eV and the level (+1/0) at 2.06 eV. In mid-gap the formation energy came out at 1.82 eV.", "With the Fermi level less than 0.14 eV above the valence-band top its energy is below zero, so it would form until it had pushed the Fermi level back."], "on_the_method": {"known_error": "This sort of defect wasn't checked systematically, but donors' levels deeper than 0.1 eV were 0.4 eV from measured ones on average, and anion vacancies' 0.6 eV; formation energies were 0.5 eV off for Schottky and Frenkel pairs, nearly all in halides, and a like calculation of neutral oxygen vacancies was 0.8 eV off."}}, "run_times": {"this_property": ["Our DFT code, r²SCAN single point (24 atoms, 25 k-points): 24 s on 4 vCPUs (AMD EPYC).", "Our DFT code, HSE06 single point (24 atoms, 32 k-points): 2.3 min on 32 vCPUs (AMD EPYC).", "Our DFT code, r²SCAN single point with band energies (24 atoms, 48 k-points, bands at 4 k-points): 37 s on 4 vCPUs (AMD EPYC).", "Our DFT code, r²SCAN DFPT Γ-point phonons, permittivity and Born charges with their ground state (24 atoms, 48 k-points, further k-points of its own for the field's response): 6.1 min on 16 vCPUs (AMD EPYC).", "pydefect, finite-size charge corrections, 11 runs: 2 to 8 s each on 4 vCPUs, summing to 35 s.", "Its runs, timed or not, include those on the perfect crystal, and any on an element, but not those behind its hull of competing phases."]}}